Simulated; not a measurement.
{"formula": "Zr2TaGe2", "space_group": "P4/mbm", "property": "electric field gradients and quadrupole couplings", "method": {"name": "r²SCAN", "program": "dft", "known_error": "In our tests on 74 crystals, 83 quadrupole couplings of various elements lay typically 10% from the measured ones, and within 25% four times in five, though small ones can be far off."}, "notes": ["The gradients are for atoms at rest. Vzz is the tensor's principal value of largest size. A coupling is the size of eQVzz/h, for the isotope's tabulated quadrupole moment Q (Stone, IAEA, INDC(NDS)-0833, 2021).", "Spin–orbit coupling is left out, which can move the gradients at and beside Ta. In our tests it moved some heavy elements' by next to nothing, and Bi's in Bi₂Se₃ by over half."], "caution": "Some of these results are doubtful; see the notes after them.", "values": {"sites": {"Zr": {"Vzz_1e21_V_per_m2": -4.18, "asymmetry": 0.61, "isotope": "91Zr", "quadrupole_coupling_size_MHz": 17.8, "highest_NQR_line_MHz": 5.02}, "Ta": {"Vzz_1e21_V_per_m2": 0.57, "asymmetry": 0.0, "isotope": "181Ta", "quadrupole_coupling_size_MHz": 43.3, "highest_NQR_line_MHz": 9.29}, "Ge": {"Vzz_1e21_V_per_m2": 7.25, "asymmetry": 0.16, "Vzz_axis": "at right angles to c (towards a neighbouring Ge)", "isotope": "73Ge", "quadrupole_coupling_size_MHz": 34.4, "highest_NQR_line_MHz": 5.72}}}, "structure": {"cell": {"a": 6.967, "c": 3.783}, "sites": [["Zr", "4g", 0.1731, 0.6731, 0], ["Ta", "2b", 0, 0, 0.5], ["Ge", "4h", 0.3696, 0.8696, 0.5]], "relaxed_in": "r²SCAN", "starting_structure": "a calculated one from the Alexandria database"}, "ground_state": {"method": "r²SCAN", "program": "dft", "energy_above_hull_meV_per_atom": 19, "magnetic_order": "none"}, "notes_on_the_results": {"notes": ["By Löwdin's projections, Ge's p orbital along the axis of Vzz holds 0.93 electrons, and the two across it 1.10 each on average. These counts move charge from anions to cations, so they compare only between sites with like neighbours, and to about 0.03 electron. In our tests an imbalance of under 0.2 electron followed the gradient poorly.", "At Zr and Ta, a coarser mesh of k-points may change the gradient by up to a quarter, or by 0.04 × 10²¹ V/m² where it is small."]}, "run_times": {"this_property": ["r²SCAN single point with electric field gradients (10 atoms, 2,156 k-points): 16 s on 16 vCPUs (AMD EPYC).", "r²SCAN single point with electric field gradients (10 atoms, 1,000 k-points): 35 s on 4 vCPUs (AMD EPYC).", "r²SCAN single point (10 atoms, 450 k-points): 27 s on 4 vCPUs (AMD EPYC).", "Together these used 8.4 vCPU-minutes."]}}